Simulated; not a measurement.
{"formula": "I", "space_group": "Cmce", "property": "sound speeds, the Debye temperature, and rough estimates of the thermal conductivity", "method": {"name": "Christoffel's equation for sound, starting from the crystal as relaxed in optB86b-vdW", "program": "VASP 6.6.1", "run_in": "optB86b-vdW", "by_quantity": ["Debye temperature, longitudinal speed of sound, transverse speed of sound: optB86b-vdW, from the elastic constants"], "in_general": "The elastic constants, from strained cells in the ground state's own method, give the speeds and the Debye temperature. Cahill's model gives the conductivity of a glass, and Slack's formula a rough one for the crystal, with no scattering calculated and the anharmonicity guessed from Poisson's ratio. In our test on 51 measured crystals, with r²SCAN's elastic constants, Slack's was typically off by a factor of 2.6, either way. The ground state's own program gives the stresses. Our own scripts fit the elastic constants to them, and apply the published formulas.", "caveats": ["Its strongest bonds join up in one direction at most, so the forces between its chains, molecules, ions or lone atoms set most of its speeds. Vibrations, which are left out, would soften those forces. Cahill's model counts every atom, and so can be too high for a crystal of stiff molecules."]}, "notes": ["Its strongest bonds join up in one direction at most, so the forces between its chains, molecules, ions or lone atoms set most of its speeds. Vibrations, which are left out, would soften those forces. Cahill's model counts every atom, and so can be too high for a crystal of stiff molecules."], "values": {"longitudinal_sound_speed_of_a_polycrystal_in_km/s": 2.32, "shear_sound_speed_of_a_polycrystal_in_km/s": 1.38, "Debye_mean_of_the_sound_speeds_in_km/s": 1.36, "highest_sound_speed_in_any_direction_in_km/s": 3.56, "lowest_sound_speed_in_any_direction_in_km/s": 0.86, "acoustic_impedance_of_a_polycrystal_in_MRayl": 12.2, "Debye_temperature_from_the_elastic_constants_in_K": 119, "least_lattice_thermal_conductivity_at_300_K_by_Cahill's_model_in_W/(m_K)": 0.24, "lattice_thermal_conductivity_at_300_K_by_Slack's_formula_in_W/(m_K)": 1.6}, "structure": {"cell": {"a": 7.321, "b": 4.515, "c": 9.687}, "sites": [["I", "8f", 0, 0.1715, 0.1223]], "relaxed_in": "optB86b-vdW", "starting_structure": "a measured one from the Crystallography Open Database"}, "notes_on_the_results": {"notes": ["Sound, from the elastic constants by VASP's optB86b-vdW: in a polycrystal 2.32 km/s lengthwise and 1.38 in shear, from a bulk modulus of 15.0 GPa, a shear modulus of 10.0 GPa and a density of 5.26 g/cm³. Its acoustic impedance is 12.2 MRayl.", "The three waves' speeds in km/s are 1.89, 1.16 and 0.86 along a; 2.52, 2.24 and 1.16 along b; 3.08, 2.52 and 0.86 along c. Over all directions they range from 0.86 to 3.56.", "Debye temperature: 119 K, from a mean speed of 1.36 km/s, which is over the single crystal's directions and weights the slowest waves most.", "Cahill's model gives 0.24 W/(m K) at 300 K for the conductivity that its lattice would have as a glass, which is roughly the least that it could have.", "Slack's formula gives 1.6 W/(m K) at 300 K, for 4 atoms in the primitive cell and a Grüneisen parameter of 1.40, which is only guessed from Poisson's ratio, 0.23. No scattering of phonons was calculated."]}, "run_times": {"this_calculation": ["The learned potential PET-OMat, finite-difference Hessian to precondition DFT's relaxation, 7 runs (4 atoms): 9 to 10 s each on 4 vCPUs (AMD EPYC), summing to 64 s.", "VASP, optB86b-vdW relaxation in a fixed cell for the elastic constants, 7 runs (4 atoms, 384 k-points): from 76 s (2 steps) to 2.8 min (3 steps) on 16 vCPUs, summing to 15 min.", "Together these used 4.1 vCPU-hours."]}}